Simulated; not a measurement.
{"formula": "Mg6Rh2Au", "space_group": "P-3m1", "property": "plasma frequency and Fermi velocity", "method": {"name": "r²SCAN", "program": "The DFT code and BoltzTraP2 26.3.1", "known_error": "In our tests on 28 metals, its plasma frequencies missed the measured ones by 13% in the median and were mostly too high, most of all in the magnets Fe and FeSn, at 1.7 and 2.6 times the measured."}, "notes": ["BoltzTraP2 interpolated the bands from 429 irreducible k-points. The sums over the Fermi surface are at 300 K, without spin–orbit coupling. The plasma frequency is Drude's, unscreened. All electrons are taken to have one mean free path λ, which isn't calculated. Correlations that make electrons heavier are left out."], "structure": {"cell": {"a": 4.562, "c": 8.534}, "sites": [["Mg", "2c", 0, 0, 0.3063], ["Mg", "2d", "1/3", "2/3", 0.0971], ["Mg", "2d", "1/3", "2/3", 0.4395], ["Rh", "2d", "1/3", "2/3", 0.7601], ["Au", "1a", 0, 0, 0]], "relaxed_in": "r²SCAN", "starting_structure": "a calculated one from the Alexandria database"}, "values": {"plasma_frequency_eV": 5.23, "rms_fermi_velocity_1e5_m_per_s": 6.31, "resistivity_times_mean_free_path_1e-16_ohm_m2": 12.4, "lowest_plasma_frequency_eV": 4.93, "highest_plasma_frequency_eV": 5.37, "resistivity_times_mean_free_path_along_best_axis_1e-16_ohm_m2": 12.1, "resistivity_times_mean_free_path_along_worst_axis_1e-16_ohm_m2": 13.0}, "ground_state": {"method": "r²SCAN", "program": "dft", "energy_above_hull_meV_per_atom": 65, "magnetic_order": "none"}, "notes_on_the_results": {"notes": ["The plasma frequency is 5.37 eV in the ab plane and 4.93 along c, with a root mean square of 5.23. On their own k-mesh, these sums have 0.45 states per eV and atom at the Fermi level.", "The resistivity times λ is 12.1 × 10⁻¹⁶ Ω m² in the ab plane and 13.0 along c, with a harmonic mean of 12.4."]}, "run_times": {"this_property": ["r²SCAN single point with band energies (9 atoms, 375 k-points, bands at 69 k-points): 29 s on 4 vCPUs (Intel Xeon).", "r²SCAN single point with band energies, 4 runs (9 atoms, 375 k-points): from 11 s (bands at 192 k-points) to 19 s (bands at 320 k-points) on 16 vCPUs (Intel Xeon), summing to 55 s.", "BoltzTraP2, band interpolation and Boltzmann transport, 3 runs (9 atoms, 6 bands): from 6 s (69 irreducible k-points) to 6 s (429 irreducible k-points) on 4 vCPUs (AMD EPYC), summing to 18 s.", "Together these used 18 vCPU-minutes."]}}